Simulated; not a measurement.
{"formula": "Ce6PuMg2", "space_group": "C2/m", "property": "orbital make-up of the electronic states", "method": {"name": "r²SCAN, with Löwdin's projections of the states", "program": "our DFT code", "known_error": "In our tests on 61 crystals, our DFT code and VASP agreed within 0.05 eV on a centre and 1 point on a share nine times in ten, but another choice of orbitals often changes a share by 10 to 60% of itself, and typically moves a centre by 0.1 eV, or by 0.3 for an early metal's d and 0.7 for a metal's p."}, "notes": ["Our DFT code projects the states on free atoms' orbitals, made orthogonal by Löwdin's method, and our own script averages over energy, so counts and shares are approximate.", "A shell's centre is the mean energy of the middle 80% of its filled states, over all its element's atoms, and its marks are the means around their 10% and 90% points. Its count includes its share of the bonds, so a formally empty shell has one too.", "Energies are from the Fermi level, and states are counted down to −12 eV, or −17 for Ce 5d and Pu 6d. A shell may have gaps between its marks, so its centre is a mean and needn't be a level. Weight in a distant band can pull a mark far out, and the centre too.", "In reality the 5f states of Pu are much changed by spin–orbit coupling and by correlation, which are left out, so their figures are only a rough guide.", "Densities of states are of both spins, and are converged to about 5%, except beside narrow peaks and in dips. Those at the Fermi level are averaged over about 0.1 eV, so beside a steep edge they take in its tail.", "The rest of the states lies in shells that aren't named, such as most elements' outer s, or in no orbital, as between the atoms. Most metals' empty p shells aren't projected on, so their neighbours' counts and shares take in part of that weight.", "The d shells of Ce and Pu are wide enough to take in part of the neighbours' states, so their weight in the filled states and at the Fermi level can be too high.", "These states are calculated without spin–orbit coupling, which would split Ce 4f.", "The remaining notes are on the crystal's structure and ground state.", "r²SCAN leaves the 4f electron of trivalent Ce at the Fermi level, which can make an insulator a metal. A partly filled 4f shell has several states in r²SCAN, and a calculation can end in one that is up to 0.1 eV per atom above the lowest.", "DFT can miss strong correlation in the 5f bands of plutonium, so the real states at the Fermi level may be quite different."], "caution": "The crystal's structure or ground state is in some doubt; see the notes after the results.", "structure": {"cell": {"a": 12.385, "b": 7.093, "c": 6.159, "beta": 111.75}, "sites": [["Ce", "4i", 0.1224, 0, 0.7649], ["Ce", "8j", 0.1261, 0.2462, 0.245], ["Pu", "2a", 0, 0, 0], ["Mg", "4i", 0.382, 0, 0.2701]], "relaxed_in": "r²SCAN", "starting_structure": "a calculated one from the Alexandria database"}, "values": {"filled_shells": {"Ce 5d": {"electrons_per_atom": 2.5, "centre_eV": -1.5, "lower_mark_eV": -2.9, "upper_mark_eV": -0.4}, "Ce 4f": {"electrons_per_atom": 1.1, "centre_eV": -0.71, "lower_mark_eV": -2.0, "upper_mark_eV": -0.1}, "Pu 6d": {"electrons_per_atom": 2.1, "centre_eV": -2.17, "lower_mark_eV": -2.7, "upper_mark_eV": -0.7}, "Pu 5f": {"electrons_per_atom": 6.1, "centre_eV": -1.03, "lower_mark_eV": -1.5, "upper_mark_eV": -0.6}}, "states_at_the_fermi_level_per_eV_per_atom": 1.29, "mean_states_per_eV_per_atom_in_ranges_from_the_fermi_level": {"−1.5 to 0 eV": 1.68, "−0.3 to 0 eV": 1.32, "0 to 0.3 eV": 2.05, "0 to 1.5 eV": 5.68}, "shares_at_the_fermi_level_percent": {"Ce 4f": 57, "Ce 5d": 26, "Pu 5f": 5, "Pu 6d": 2, "the rest": 10}, "states_at_the_fermi_level_per_eV_per_atom_of_its_element": {"Ce 5d": 0.5, "Ce 4f": 1.1, "Pu 6d": 0.27, "Pu 5f": 0.59}}, "ground_state": {"method": "r²SCAN", "program": "our DFT code", "energy_above_hull_meV_per_atom": 0, "magnetic_order": "ferromagnetic", "kind_of_order_is_decided_in_this_method": false}, "notes_on_the_results": {"notes": ["Within 1.5 eV of the Fermi level the density of states, per eV and atom and averaged over about 0.1 eV, is highest (9.75) at +0.80 eV. It stays above half of that from +0.43 to +1.23 eV. Within 1.5 eV of the Fermi level it is lowest (1.21) at −0.55 eV.", "The remaining notes are on the crystal's structure and ground state.", "The magnetic order is undecided, since the lowest states are too close to rank with confidence. DFT often gives a metal weak moments that the real one lacks, so this one's may not be real."]}, "run_times": {"this_property": ["Our DFT code, r²SCAN single point with density of states (9 atoms, 6×6×6 k-mesh, 12×12×12 k-mesh for the density of states, spin-polarised): 4.2 min on 16 vCPUs (Intel Xeon)."]}}